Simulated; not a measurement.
{"property": "core-level binding energies and their shifts (XPS)", "surface": "Ir(111), with a quarter layer of O in fcc hollows (2×2)", "species": "N2 (nitrogen), adsorbed whole. 1 of its N is bonded to 1 Ir of the surface.", "structure_from": "r²SCAN+rVV10 in our DFT code relaxed it, after a search with a learned potential. It's the lowest structure found in which the adsorbate stays whole, and its reactions, which may lead lower, weren't searched for. In that functional it lies at -0.84 eV from the clean slab and the free adsorbate.", "series": ["Core levels after adsorption of light diatomic gases on Ir(111), with a quarter layer of O in fcc hollows (2×2), changing the molecule", "Core levels after adsorption of N2 on metals with adsorbed O, changing the metal, with its usual cover of O"], "slab": "The slab was cut from the bulk crystal, with 4 atomic layers. The lowest 2 are held at the bulk's places. Here its cell has 64 Ir, 4 O and 2 N in all, on 1.02 nm², which makes 0.98 of the added species per nm².", "definition": "A binding energy is the energy that takes one electron out of that atom's core shell, with the other electrons relaxed and the nuclei held, as in the main line of an X-ray photoelectron spectrum (XPS). It counts from the Fermi level. For a shift from a gas, the clean face's work function is added. A shift is this line less the other, so that a positive one is a higher binding energy. Its initial-state part is the change in the depth of the shell's Kohn–Sham level without a hole, and its final-state part is the rest, which is negative where the hole is better screened. Satellites, multiplets and vibrations are left out.", "method": "Plane-wave PAW DFT in VASP 6.6.1, in r²SCAN, RPBE and PBEsol, all on that one structure, with a cutoff of 450 eV, real-space projectors, Gaussian smearing of 0.15 eV, a shifted 3×3 mesh, and the Coulomb kernel cut off across the vacuum. The PAW files are Ir, O and N_GW. Each energy is the difference of two self-consistent total energies, with and without the hole (ΔSCF). The hole is spherical and has no spin, and the rest of the core is frozen. The runs have no spin. The electron goes to the Fermi level. Our own classical correction, for a charge and its mirror image with the calculated dipole, takes out the repulsion of the hole's periodic images. Charges are Bader's, from critic2, and count the hole's own. They're only a rough guide to a shift, since a hole makes its atom's basin swell, and the border between two atoms of one element moves easily. So a species' gain of Bader electrons overstates what the hole draws from the slab, most of all where its atom is bonded to the surface. A bond here is a distance within about 0.4 Å of the sum of two covalent radii.", "scale": "The calculation gives only differences, so each functional is made to match one measured line of each element, which no shift depends on: N 1s at 405.52 eV in NH3 gas (as given by Jana and Herbert, 2023); Ir 4f7/2 at 60.8 eV from the Fermi level in iridium (as given by the X-Ray Data Booklet).", "known_errors": "Our lab check was on faces of metals, clean and with atoms or small molecules. r²SCAN missed 19 measured shifts of the substrate's own top atoms by 0.07 eV on average, or 20% of their mean size (RPBE by 0.06 eV and PBEsol by 0.06 eV), and by 0.1 at most, and had the right sign in 15 of the 15 of 0.2 eV or more. It missed 34 binding energies by 0.20 eV on average, or 0.05% (RPBE by 0.26 eV and PBEsol by 0.27 eV), and by 0.7 at most. In a change of those from one species or surface to another it missed by 0.29 eV, or 23% of the changes' mean size. That met our own marks. On the molecules by which we chose the PAW files, r²SCAN's shifts differed on average from those of all-electron PySCF, whose whole core relaxes, by 0.04 eV for N (1%; 8 molecules; 0.02 eV in the final-state part alone). No all-electron calculation has tested the frozen core of Ir. In tests on Al, Cu or Ru, a line moved by 0.02 eV on average and 0.07 at most with the holes twice as far apart, at the same coverage (6 holes, in PBEsol); by 0.01 eV on average and 0.02 at most with a finer k-mesh (6 holes, in PBEsol); by 0.04 eV on average and 0.14 at most with a cutoff of 600 eV and exact projectors (6 holes, in r²SCAN). At the top of a tall species the holes' distance moved one by 0.11 eV. No thicker slab of a metal was tested. No shift of a surface species from a free molecule was checked against measurements, and such a one also has the error of the face's vacuum level. The lines are for this coverage, and include the field of the species in the other cells. In three PBEsol tests outside metals, a quarter of the coverage moved a line by 0.14 to 0.37 eV, or 14 to 27% of the species' change to the vacuum level. A line also depends on its structure: bonds 0.02 Å shorter moved one molecule's Hf 4f by 0.22 eV.", "substrate": {"about": "Its own lines are of a hole in a supercell of 64 atoms of the bulk crystal, at the slab's calculated lattice. The scales' crystals have lattices of their own, so even a pure metal's line can differ a little from the one that sets its scale.", "binding_energy_eV": {"Ir 4f7/2": {"r²SCAN": 60.81, "RPBE": 60.81, "PBEsol": 60.81}}, "clean_face's_work_function_eV": {"r²SCAN": 5.71, "RPBE": 5.47, "PBEsol": 5.73}, "work_function_with_the_species_in_r²SCAN_eV": 5.71}, "lines": [{"line": "N 1s", "atom": "N1", "which_is": "N in N2, bonded to N, and to Ir of the surface", "atoms_like_it_with_itself": 1, "bond_lengths_ang": {"N": [1.11], "surface Ir": [1.93]}, "height_over_the_clean_face's_outermost_heavy_atom_ang": 0.8, "binding_energy_eV": {"r²SCAN": 400.61, "RPBE": 400.39, "PBEsol": 400.57}, "shifts": [{"from": "free N2's N bonded to N", "eV": {"r²SCAN": -3.56, "RPBE": -3.81, "PBEsol": -3.58}, "initial-state_part_in_r²SCAN_eV": 1.74, "final-state_part_in_r²SCAN_eV": -5.3}], "in_r²SCAN": {"bader_charge_without_and_with_the_hole_e": [-0.5, -0.77], "species'_gain_of_bader_electrons_with_the_hole": 0.91, "correction_for_the_hole's_images_already_included_eV": 0.0}}, {"line": "N 1s", "atom": "N2", "which_is": "N in N2, bonded to N", "atoms_like_it_with_itself": 1, "bond_lengths_ang": {"N": [1.11]}, "height_over_the_clean_face's_outermost_heavy_atom_ang": 1.9, "binding_energy_eV": {"r²SCAN": 398.98, "RPBE": 398.84, "PBEsol": 398.96}, "shifts": [{"from": "free N2's N bonded to N", "eV": {"r²SCAN": -5.19, "RPBE": -5.37, "PBEsol": -5.19}, "initial-state_part_in_r²SCAN_eV": 0.61, "final-state_part_in_r²SCAN_eV": -5.8}], "in_r²SCAN": {"bader_charge_without_and_with_the_hole_e": [0.38, -0.56], "species'_gain_of_bader_electrons_with_the_hole": 0.95, "correction_for_the_hole's_images_already_included_eV": 0.0}}, {"line": "Ir 4f7/2", "atom": "Ir3", "which_is": "surface Ir bonded to 9 Ir, and to N of the species", "atoms_like_it_with_itself": 1, "bond_lengths_ang": {"Ir": "2.73 to 2.79", "species N": [1.93]}, "height_over_the_clean_face's_outermost_heavy_atom_ang": -1.1, "binding_energy_eV": {"r²SCAN": 60.78, "RPBE": 60.77, "PBEsol": 60.77}, "shifts": [{"from": "the substrate's own line", "eV": {"r²SCAN": -0.03, "RPBE": -0.03, "PBEsol": -0.03}, "initial-state_part_in_r²SCAN_eV": -0.19, "final-state_part_in_r²SCAN_eV": 0.16}], "in_r²SCAN": {"bader_charge_without_and_with_the_hole_e": [0.16, 0.0], "correction_for_the_hole's_images_already_included_eV": 0.0}}], "agreement_of_the_functionals": {"shifts_whose_sign_they_agree_on": 2, "shifts_whose_sign_they_disagree_on": 0, "other_shifts_within_0.1_eV_of_zero_in_one_or_more": 1, "their_mean_span": "0.15 eV, or 5% of the shifts' mean size"}, "clean_face's_top_atoms'_binding_energies_in_r²SCAN_eV": ["Ir bonded to O and 9 Ir, 1.2 Å deep: 60.71", "Ir bonded to 9 Ir, 1.3 Å deep: 60.08", "Ir bonded to 12 Ir, 3.4 Å deep: 60.88"], "structure": {"about": "In Å, with z along the outward normal. The atoms with lines are numbered, and the rest of the species and the slab's nearest atoms follow.", "cell_ang": [[10.844, 0.0, 0.0], [-5.422, 9.391, 0.0], [0.0, 0.0, 20.0]], "atoms": ["N1 0.00 0.00 0.00", "N2 0.00 0.00 1.11", "Ir3 0.00 0.00 -1.93", "Ir -1.42 -2.33 -2.02", "Ir -2.73 -0.08 -2.01", "Ir 1.43 -2.33 -2.01", "Ir 2.73 -0.07 -2.01", "Ir 1.31 2.40 -2.02", "Ir -1.30 2.40 -2.01", "Ir 0.01 -1.56 -4.24", "Ir 1.35 0.77 -4.24", "Ir -1.34 0.77 -4.24", "O -2.71 1.56 -0.81", "O 0.00 -3.13 -0.81", "O 2.71 1.57 -0.81"]}, "run_times": ["the ground state of a slab in VASP, in PBEsol and then RPBE and then r²SCAN (70 atoms): 2,537 s on 16 vCPUs (AMD EPYC).", "a core hole of a slab in VASP, in PBEsol and then RPBE and then r²SCAN, 3 runs (70 atoms): 1,419 to 2,373 s each on 16 vCPUs (AMD EPYC)."]}